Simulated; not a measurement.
{"formula": "Y2GeTe", "space_group": "R3m", "property": "band gap", "method": {"name": "HSE06, without phonons or spin–orbit coupling, but for the values that name the coupling", "program": "dft", "known_error": "In our tests HSE06 closed several narrow gaps, of up to 0.3 eV, and an optical one of 0.75 eV. A zero can also be false where the real crystal has a lower symmetry."}, "notes": ["The calculation keeps the crystal's symmetry, so it could miss a gap that needs orbitals or charges to order, or atoms to pair."], "caution": "The crystal's structure or ground state is in some doubt; see the notes after the results.", "values": {"band_gap_eV": 0.0, "band_gap_with_spin_orbit_eV": 0.0}, "structure": {"cell": {"a": 4.196, "c": 21.834}, "sites": [["Y", "3a", 0, 0, 0], ["Y", "3a", 0, 0, 0.1902], ["Ge", "3a", 0, 0, 0.5936], ["Te", "3a", 0, 0, 0.7631]], "relaxed_in": "r²SCAN+rVV10", "starting_structure": "a calculated one from the Alexandria database"}, "ground_state": {"method": "r²SCAN+rVV10", "program": "dft", "energy_above_hull_meV_per_atom": 81, "band_gap_eV": 0.0, "band_gap_with_spin_orbit_eV": 0.0, "magnetic_order": "none"}, "notes_on_the_results": {"notes": ["The bands touch, cross or nearly do, so any gap is under 0.05 eV.", "The band edges aren't followed once the gap has closed, so how far the bands overlap or have crossed is unknown.", "When HSE06 is made self-consistent with spin–orbit coupling, any gap is still under 0.05 eV.", "The remaining notes are on the crystal's structure and ground state.", "The crystal lies 81 meV per atom above another structure of this formula, one from Alexandria in space group R-3m.", "The ground state's bands, in r²SCAN+rVV10, touch or overlap only slightly, and that functional can close a real gap."]}, "run_times": {"this_property": ["HSE06 single point with band energies (4 atoms, 196 k-points, bands at 2 k-points): 49 s on 16 vCPUs (Intel Xeon).", "HSE06+SOC single point with band energies (4 atoms, 196 k-points, bands at 1 k-point): 2.6 min on 16 vCPUs (Intel Xeon).", "Together these used 55 vCPU-minutes."]}}